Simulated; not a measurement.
{"formula": "HfTi3Se", "space_group": "Pnma", "property": "electric field gradients and quadrupole couplings", "method": {"name": "r²SCAN", "program": "dft", "known_error": "In our tests on 74 crystals, none a known magnet or with a U, 83 quadrupole couplings lay typically 10% from the measured ones, but small ones can be far off, and in four salts with nearly degenerate d orbitals Fe's Mössbauer splittings were mostly 1.6 to 3 times too large."}, "notes": ["The gradients are for atoms at rest. Vzz is the tensor's principal value of largest size. A coupling is the size of eQVzz/h, for the isotope's tabulated quadrupole moment Q (Stone, IAEA, INDC(NDS)-0833, 2021). A site's number counts its element's sites in the structure's order.", "Spin–orbit coupling is left out, which can move the gradients at and beside Hf. In our tests it moved some heavy elements' by next to nothing, and Bi's in Bi₂Se₃ by over half.", "The gradients are those of the magnetic state, whose order, uneven filling of the orbitals or slight distortion can give a site a gradient or an asymmetry that the structure's symmetry forbids. Where it makes a site's atoms differ, the largest is given. An NQR line leaves out the hyperfine field of that order, which would split it.", "The remaining notes are on the crystal's structure and ground state.", "r²SCAN can give a metal moments that are too large, or that the real one lacks, and can choose the wrong order."], "caution": "Some of these results are doubtful; see the notes after them.", "structure": {"cell": {"a": 8.711, "b": 3.428, "c": 11.802}, "sites": [["Hf", "4c", 0.1554, 0.25, 0.0027], ["Ti", "4c", 0.0626, 0.25, 0.4158], ["Ti", "4c", 0.3291, 0.25, 0.2931], ["Ti", "4c", 0.4244, 0.25, 0.7194], ["Se", "4c", 0.1523, 0.25, 0.6275]], "relaxed_in": "r²SCAN", "starting_structure": "a calculated one from the Alexandria database"}, "values": {"sites": {"Hf": {"Vzz_1e21_V_per_m2": 11.8, "asymmetry": 0.4, "isotope": "177Hf", "quadrupole_coupling_size_MHz": 964, "highest_NQR_line_MHz": 203}, "Ti1": {"Vzz_1e21_V_per_m2": -1.88, "asymmetry": 0.21, "Vzz_axis": "at 89° to its shortest bond (to Se)", "isotope": "49Ti", "quadrupole_coupling_size_MHz": 11.2, "highest_NQR_line_MHz": 2.39}, "Ti2": {"Vzz_1e21_V_per_m2": -1.01, "asymmetry": 0.08, "Vzz_axis": "towards a neighbouring Ti", "isotope": "49Ti", "quadrupole_coupling_size_MHz": 6.01, "highest_NQR_line_MHz": 1.29}, "Ti3": {"Vzz_1e21_V_per_m2": 4.0, "asymmetry": 0.16, "Vzz_axis": "towards a neighbouring Se", "isotope": "49Ti", "quadrupole_coupling_size_MHz": 23.9, "highest_NQR_line_MHz": 5.1}, "Se": {"Vzz_1e21_V_per_m2": 4.48, "asymmetry": 0.6}}}, "ground_state": {"method": "r²SCAN", "program": "dft", "energy_above_hull_meV_per_atom": 50, "magnetic_order": "antiferromagnetic"}, "notes_on_the_results": {"notes": ["At Hf and Se, a coarser mesh of k-points may change the gradient by up to a quarter, or by 0.04 × 10²¹ V/m² where it is small.", "The remaining notes are on the crystal's structure and ground state.", "In its magnetic order, a distortion shifts atoms by up to 0.01 Å, which is averaged out in the structure that is given."]}, "run_times": {"this_property": ["r²SCAN single point with electric field gradients, 2 runs (40 atoms, spin-polarised): 2.1 min (72 k-points) and 9.2 min (144 k-points) on 16 vCPUs."]}}